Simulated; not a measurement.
{"conductor": "CuAl2 (θ phase)", "boundary": "(211) twin boundary", "disorientation_deg": 68, "guest": "Ni in place of Cu", "series": ["The resistance that guests add to the (211) twin boundary of CuAl2 (θ phase)", "The resistance that Ni adds to conductors' grain boundaries"], "method": "Landauer transmission at zero bias between two semi-infinite perfect crystals, from plane-wave PAW DFT in our DFT code, in r²SCAN, PBEsol and LAK (the meta-GGA of Lebeda, Aschebrock and Kümmel), all on one structure. The junction's potential comes from a slab of 120 atoms, with about 15 Å or more of each crystal, k-points that span 38 Å or more, a Gaussian smearing of 0.1 eV and no search for lower electronic states. Each crystal's potential comes from a bulk run of its own. The plane waves fade out smoothly around 480 eV in r²SCAN, 360 eV in PBEsol and 570 eV in LAK. The conductance per area, G, is averaged over the electrons' energies at 300 K, with the atoms at rest, and is summed over 1,218 inequivalent k-points in r²SCAN, which the program refined. With G₁ and G₂ the perfect crystals' ballistic conductances, the specific resistance is 1/G − (1/G₁ + 1/G₂)/2, a formula that takes the arriving electrons' directions to be randomised. 1 fΩ m² is 10⁻¹⁵ Ω m². Those sizes and methods are of the cell with 2.71 guests per nm². The clean boundary has the same cutoffs, in its own repeat.", "structure_found_by": "The clean boundary is flat, ordered and at 0 K. 873 trials on interatomic potentials, ranked by the learned potential PET-MAD, proposed its forms, at the crystal's own composition. r²SCAN relaxed the best in a periodic bicrystal, whose boundaries are about 14 Å apart, and this is the lowest that ended soundly, or the simplest that ties with it. It was then set between two perfect crystals at r²SCAN's lattice, which were held at the offset of that bicrystal's grains, and r²SCAN relaxed the 19 Å between them again, in a slab with about 7 Å or more of each. At 1.36 guests per nm², a learned potential proposed the guest's sites, r²SCAN relaxed 6 of them, and the lowest sound one was taken. Each denser cell starts from that site in a smaller repeat, with no new search, so it needn't be the lowest form at its coverage, and whether it would form wasn't calculated. Every cell was relaxed as a bicrystal with guests at one of its two boundaries, whose grains could part and slide, and then between perfect crystals as the clean one was. The guests are an ordered array, and not a random one. The dilute guest had no moment over 0.1 μB, so no cell has spin.", "tests": "On 15 ordered grain boundaries in 11 conductors, 25 Å of each crystal in the slab changed the resistance by at most 0.5%. Relaxing a region about 10 Å thicker around each of those boundaries changed its resistance by at most 2%. As a second code, SIESTA with TBtrans repeated 200 of our smaller ordered boundaries in PBEsol, on the same structures and by the same formula. Of those, 95 had a guest, and 183 were drawn at random. It gave no result on 2 more. Our DFT code's whole resistance differed from SIESTA's by a median 1.3%, and by at most 20%. In seven null tests, in which the guest was the host's own atom in a shaken supercell, the resistance came within 1.5% of the clean boundary's, and our margin for a real change is twice that. Without the refined run, what the guests add in the main method moved by a median 0.2% of the clean boundary's resistance, and by at most 3%, in 51 cells of 19 cases. A null test at copper's coherent twin was then 3.6% off, so without that run the margin is 7% at a boundary that reflects under a tenth.", "lab_check": "We found no usable measurement of what a known amount of an impurity adds to a boundary's resistance. On elemental metals' clean boundaries this method missed its lab check, as in earlier studies, since real polycrystals resisted up to several times as much.", "doubts": ["Some of these results are doubtful; see the notes after them."], "the_dilute_site": {"about": "In r²SCAN, PBEsol and RPBE, on r²SCAN's structures, scaled to each method's lattice, at a fixed length and at 0 K. A negative energy favours the boundary over the guest's lowest such site in the bulk. In 20 tests, twice the area moved such an energy by about 0.04 eV on average (3 to 6% of the mean size), and by 0.2 eV at most. The lab check above isn't of these energies.", "sort": "in place of Cu", "distance_from_the_boundary's_plane_A": 3.04, "segregation_energy_eV": {"r²SCAN": -0.18, "PBEsol": -0.17, "RPBE": -0.16}}, "by_coverage": [{"guests_per_nm2": 1.36, "guests'_spacing_along_their_rows_and_between_those_A": [8.4, 8.8], "doubts": ["Some of these results are doubtful; see the notes after them."], "results": {"r²SCAN": {"specific_resistance_fOhm_m2": 0.923, "conductance_per_fOhm_m2": 0.5065, "perfect_crystal's_ballistic_conductance_per_fOhm_m2": 0.951, "percent_of_channels_reflected": 46.8, "program's_estimate_of_the_k_sum's_error_in_the_conductance_percent": 0.8}, "PBEsol": {"specific_resistance_fOhm_m2": 0.877, "conductance_per_fOhm_m2": 0.529, "perfect_crystal's_ballistic_conductance_per_fOhm_m2": 0.986, "percent_of_channels_reflected": 46.4, "program's_estimate_of_the_k_sum's_error_in_the_conductance_percent": 0.8}, "LAK": {"specific_resistance_fOhm_m2": 0.957, "conductance_per_fOhm_m2": 0.4926, "perfect_crystal's_ballistic_conductance_per_fOhm_m2": 0.932, "percent_of_channels_reflected": 47.2, "program's_estimate_of_the_k_sum's_error_in_the_conductance_percent": 0.8}}, "clean_boundary's_specific_resistance_fOhm_m2": {"r²SCAN": 0.914, "PBEsol": 0.867, "LAK": 0.948}, "added_resistance_fOhm_m2": {"r²SCAN": 0.01, "PBEsol": 0.01, "LAK": 0.01}, "added_as_percent_of_the_clean": {"r²SCAN": 1, "PBEsol": 1, "LAK": 1}, "agreement": "The change is within our margin of 3% in every method.", "in_r²SCAN": {"guest's_neighbours_within_1.25_times_its_shortest_bonds_A": {"Al": [2.4, 2.41, 2.48, 2.5, 2.51, 2.52, 2.52, 2.52], "Cu": [2.44, 2.48]}, "widening_over_the_clean_boundary_A": -0.03, "grains'_slide_from_the_start_A": 0.01, "largest_change_in_a_distance_under_3.5_A_from_the_start_A": 0.02, "guest's_Bader_charge_e": -3.18}, "notes_on_the_results": {"doubts": ["In r²SCAN and PBEsol and LAK this cell or the clean one lacks the second, refined self-consistent run, so their difference is less sure."]}}, {"guests_per_nm2": 2.71, "guests'_spacing_along_their_rows_and_between_those_A": [4.9, 7.6], "doubts": ["Some of these results are doubtful; see the notes after them."], "results": {"r²SCAN": {"specific_resistance_fOhm_m2": 0.943, "conductance_per_fOhm_m2": 0.5016, "perfect_crystal's_ballistic_conductance_per_fOhm_m2": 0.951, "percent_of_channels_reflected": 47.3, "program's_estimate_of_the_k_sum's_error_in_the_conductance_percent": 0.7}, "PBEsol": {"specific_resistance_fOhm_m2": 0.891, "conductance_per_fOhm_m2": 0.5252, "perfect_crystal's_ballistic_conductance_per_fOhm_m2": 0.987, "percent_of_channels_reflected": 46.8, "program's_estimate_of_the_k_sum's_error_in_the_conductance_percent": 0.7}, "LAK": {"specific_resistance_fOhm_m2": 0.975, "conductance_per_fOhm_m2": 0.4884, "perfect_crystal's_ballistic_conductance_per_fOhm_m2": 0.932, "percent_of_channels_reflected": 47.6, "program's_estimate_of_the_k_sum's_error_in_the_conductance_percent": 0.7}}, "clean_boundary's_specific_resistance_fOhm_m2": {"r²SCAN": 0.914, "PBEsol": 0.867, "LAK": 0.948}, "added_resistance_fOhm_m2": {"r²SCAN": 0.029, "PBEsol": 0.025, "LAK": 0.027}, "added_as_percent_of_the_clean": {"r²SCAN": 3, "PBEsol": 3, "LAK": 3}, "agreement": "The change is within our margin of 3% in some of the methods.", "in_r²SCAN": {"guest's_neighbours_within_1.25_times_its_shortest_bonds_A": {"Al": [2.4, 2.41, 2.47, 2.51, 2.51, 2.52, 2.54, 2.56], "Cu": [2.43, 2.48]}, "widening_over_the_clean_boundary_A": -0.06, "grains'_slide_from_the_start_A": 0.04, "largest_change_in_a_distance_under_3.5_A_from_the_start_A": 0.06, "guest's_Bader_charge_e": -3.08}, "notes_on_the_results": {"doubts": ["In r²SCAN and PBEsol and LAK this cell or the clean one lacks the second, refined self-consistent run, so their difference is less sure."]}}], "the_boundary": {"about": "In r²SCAN, for the clean boundary in the periodic bicrystal. A bond joins unlike atoms within 3.2 Å. An atom is disturbed if its neighbours lie, as a root mean square, over a tenth of the shortest bond from their places in either grain.", "lattice_constants_A": [6.001, 6.001, 4.8], "energy_J_m2": 0.283, "excess_volume_A3_per_A2": 0.0, "repeat's_area_A2": 36.9, "the_boundary's_plane_is": "no mirror or glide plane", "disturbed_atoms_per_nm2": 35.2, "net_bonds_missing_per_nm2": 2.7, "shortest_distances_A": {"bicrystal": {"Al–Al": 2.63, "Al–Cu": 2.45, "Cu–Cu": 2.38}, "bulk": {"Al–Al": 2.7, "Al–Cu": 2.56, "Cu–Cu": 2.4}}}, "structure_at_2.71_guests_per_nm2": {"guest's_place_among_the_atoms_between_counted_from_0": 30, "repeat_in_the_plane_A": [[7.6847, 0.0, 0.0], [0.8445, 4.8015, 0.0]], "lower_crystal": {"fills_the_heights_below_A": 4.829, "vectors_A": [[0.8445, 4.8015, 0.0], [-7.6847, 0.0, 0.0], [-3.8423, -1.8753, 2.3425]], "atoms_A": [["Cu", 8.478, 4.689, 6.586], ["Cu", 6.979, 6.152, 7.757], ["Al", 12.317, 5.289, 8.291], ["Al", 6.982, 3.676, 8.395], ["Al", 9.973, 3.145, 7.97], ["Al", 9.325, 5.82, 8.716]]}, "atoms_between_A": [["Cu", 2.298, 3.227, 5.415], ["Al", 5.296, 0.228, 5.626], ["Al", 7.64, 2.357, 5.942], ["Al", 2.303, 0.751, 6.059], ["Al", 4.646, 2.899, 6.376], ["Cu", 8.488, 4.685, 6.596], ["Cu", 6.141, 1.355, 7.756], ["Al", 2.296, 3.136, 7.981], ["Al", 3.793, 0.491, 8.309], ["Al", 6.974, 3.681, 8.376], ["Al", 0.81, 1.002, 8.722], ["Cu", 4.632, 2.823, 8.926], ["Cu", 3.151, 4.26, 10.142], ["Al", 6.134, 1.3, 10.291], ["Al", 0.811, 3.381, 10.582], ["Al", 3.193, 1.784, 10.804], ["Al", 5.481, 3.984, 11.06], ["Cu", 0.797, 0.903, 11.279], ["Cu", 6.96, 2.452, 12.341], ["Al", 3.123, 4.118, 12.72], ["Al", 7.865, 4.708, 13.041], ["Al", 4.724, 1.706, 13.115], ["Al", 1.533, 1.967, 13.36], ["Cu", 5.467, 4.075, 13.63], ["Cu", 7.057, 2.674, 14.792], ["Al", 3.223, 0.7, 15.139], ["Al", 1.731, 3.586, 15.415], ["Al", 6.142, 0.33, 15.585], ["Al", 4.704, 2.914, 15.8], ["Cu", 0.887, 1.208, 15.875], ["Ni", 3.203, 4.449, 17.116], ["Al", 7.065, 2.697, 17.336], ["Al", 4.634, 0.497, 17.743], ["Al", 2.387, 2.129, 17.746], ["Al", 0.106, 0.039, 18.052], ["Cu", 4.727, 2.981, 18.316], ["Cu", 6.232, 1.522, 19.452], ["Al", 3.229, 4.539, 19.624], ["Al", 0.891, 2.393, 19.989], ["Al", 6.232, 3.994, 20.125], ["Al", 3.88, 1.854, 20.427], ["Cu", 0.047, 0.069, 20.617], ["Cu", 2.389, 3.413, 21.786], ["Al", 6.239, 1.612, 22.007], ["Al", 4.725, 4.283, 22.339], ["Al", 1.543, 1.082, 22.437], ["Al", 7.73, 3.753, 22.757], ["Cu", 3.888, 1.957, 22.973]], "upper_crystal": {"fills_the_heights_above_A": 23.556, "vectors_A": [[-0.8445, -4.8015, 0.0], [7.6847, 0.0, 0.0], [3.8423, 1.8753, 2.3425]], "atoms_A": [["Cu", 0.042, 0.081, 20.628], ["Cu", 1.541, -1.382, 21.799], ["Al", -3.797, -0.52, 22.332], ["Al", 1.538, 1.093, 22.437], ["Al", -1.454, 1.624, 22.012], ["Al", -0.806, -1.051, 22.758]]}}, "notes_on_the_results": {"doubts": ["Its disturbed atoms lie in separate layers, or spread over more than 9 Å, so it may include a fault beside the named boundary, and its values are those of the whole."]}, "run_times": ["r²SCAN relaxation between two leads, in our DFT code (84 atoms): 11 s on one H200.", "r²SCAN relaxation of a bicrystal and its third vector, in our DFT code, 2 runs (144 atoms): 71 to 86 s each on 32 vCPUs (AMD EPYC, AMD EPYC 9755).", "r²SCAN relaxation between two leads, in our DFT code, 2 runs (84 to 168 atoms): 112 to 122 s each on 32 vCPUs (AMD EPYC, Intel Xeon).", "r²SCAN transmission in our DFT code, 3 runs (120 to 240 atoms): 126 to 296 s each on one H100.", "PBEsol transmission in our DFT code, 2 runs (120 to 240 atoms): 92 to 276 s each on one H100.", "LAK transmission in our DFT code, 2 runs (120 to 240 atoms): 143 to 361 s each on one H100.", "PBEsol transmission in our DFT code (120 atoms): 2,397 s on 32 vCPUs (Intel Xeon).", "LAK transmission in our DFT code (120 atoms): 1,526 s on 32 vCPUs (AMD EPYC).", "r²SCAN relaxation of a bicrystal and its third vector, in our DFT code, 2 runs (72 atoms): 75 to 91 s each on 16 vCPUs (AMD EPYC, Intel Xeon 6975P-C)."]}